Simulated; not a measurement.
{"formula": "LaScSn", "space_group": "I4/mmm", "property": "relaxed structure and formation energy", "method": {"name": "r²SCAN", "program": "dft", "known_error": "On alloys and other crystals with few anions or none in our tests, it missed measured formation enthalpies by 0.05 eV per atom and volumes by 1.5% on average. Its competing phases and elements may have used any of our builds. Put on one zero, their energies agreed within 0.13 meV per atom in nine of ten, but about one magnetic run in fifty ended in another state."}, "notes": ["A learned potential took the relaxation's first steps, and DFT finished it. No distortion of lower symmetry was looked for, except any that an order of spins or orbitals brings, so the crystal may be unstable against one.", "The values with spin–orbit coupling rest on a further run, with no atom moved and the spins started along c. All the others leave it out.", "The hull is built from a list of measured and predicted phases of these elements, in the same method. Most of those were relaxed by a learned potential and then loosely by DFT, which in a few left the potential's cell as it was.", "In our tests the cohesive energies of 22 transition metals missed by 0.4 eV per atom on average, and a compound carries its elements' errors in proportion.", "The states at the Fermi level are averaged over about 0.1 eV.", "The formation energy is relative to double hcp La, hcp Sc (ferromagnetic in r²SCAN, unlike the real metal; the moments lower that metal by about 40 meV per Sc atom) and grey Sn.", "Our list of phases has no other structure of this formula, so none was compared.", "r²SCAN puts grey tin, the reference for Sn, about 0.1 eV per atom too far below white tin, the metal (against the real difference in Mehl et al., arXiv:2010.07168). So a metal's formation energy can be about 0.1 eV too high for each Sn atom, as our fit to measured intermetallics also finds, with a wide scatter. That changes its energy above the hull only where elemental Sn is a competing phase.", "r²SCAN can give a metal moments that are too large, or that the real one lacks, and can choose the wrong order."], "values": {"formation_energy_eV_per_atom": -0.778, "energy_above_hull_meV_per_atom": 0, "cohesive_energy_eV_per_atom": 4.52, "band_gap_eV": 0.0, "states_at_fermi_level_per_eV_per_atom": 0.55, "unenhanced_sommerfeld_coefficient_mJ_per_K2_per_mol_of_atoms": 1.3, "density_g_per_cm3": 5.64, "volume_Å3_per_atom": 29.68, "magnetic_order": "ferromagnetic", "kind_of_order_is_decided_in_this_method": true, "net_moment_μB_per_formula_unit": 1.0, "formation_energy_with_spin_orbit_eV_per_atom": -0.781, "band_gap_with_spin_orbit_eV": 0.0, "states_at_fermi_level_with_spin_orbit_per_eV_per_atom": 0.56, "dimensions_of_bonding": 3, "is_polar": false, "nearest_neighbours_Å": {"Sc–Sn": 3.08, "La–Sn": 3.37}, "neighbours": {"La": "5 Sn (4 at 3.37 and 1 at 3.46 Å), 4 Sc at 3.76 Å and 4 La at 4.11 Å", "Sc": "4 Sn at 3.08 Å, 4 Sc at 3.24 Å and 4 La at 3.76 Å", "Sn": "4 Sc at 3.08 Å and 5 La (4 at 3.37 and 1 at 3.46 Å)"}, "lowest_mixture_of_other_formulas": [{"formula": "Sc3Sn", "space_group": "P6_3/mmc", "share_of_atoms": 0.444, "formation_energy_eV_per_atom": -0.509, "structure_is_from": "the Materials Project"}, {"formula": "La5Sn3", "space_group": "P6_3/mcm", "share_of_atoms": 0.296, "formation_energy_eV_per_atom": -0.832, "structure_is_from": "the Materials Project"}, {"formula": "La4Sn3", "space_group": "I-43d", "share_of_atoms": 0.259, "formation_energy_eV_per_atom": -0.931, "structure_is_by_analogy": true}], "energy_above_that_mixture_meV_per_atom": -64}, "structure": {"cell": {"a": 4.575, "c": 17.012}, "sites": [["La", "4e", 0, 0, 0.1756], ["Sc", "4c", 0, 0.5, 0], ["Sn", "4e", 0, 0, 0.379]], "relaxed_in": "r²SCAN", "before_relaxation": {"source": "a guess, made by putting other elements into another crystal's structure, and relaxing or resizing it with learned potentials", "space_group": "I4/mmm", "cell": {"a": 4.623, "c": 16.703}, "sites": [["La", "4e", 0, 0, 0.1724], ["Sc", "4c", 0, 0.5, 0], ["Sn", "4e", 0, 0, 0.3768]]}}, "notes_on_the_results": {"notes": ["The relaxed crystal is itself among the listed phases, one built by analogy with a form of LaScGe."]}, "run_times": {"relaxation_and_ground_state": ["The learned potential PET-MAD, first guess at the structure, which DFT may not use (6 atoms): 14 s on 4 vCPUs (AMD EPYC).", "r²SCAN single point, 11 runs: from 7 s (6 atoms, 243 k-points, light settings) to 39 s (12 atoms, 144 k-points, spin-polarised, light settings) on 4 vCPUs (AMD EPYC), summing to 3.6 min.", "r²SCAN single point, 3 runs (12 atoms, 144 k-points, spin-polarised, light settings): 19 to 47 s each on 16 vCPUs (AMD EPYC), summing to 92 s.", "r²SCAN relaxation, 4 runs (spin-polarised): from 12 s (6 atoms, 243 k-points, 5 steps) to 70 s (12 atoms, 128 k-points, 7 steps) on 16 vCPUs (AMD EPYC), summing to 2.8 min.", "r²SCAN single point with band energies (6 atoms, 512 k-points, bands at 127 k-points, spin-polarised): 14 s on 16 vCPUs (AMD EPYC).", "r²SCAN single point with density of states (6 atoms, 147 k-points, 1,176-point k-mesh for the density of states, spin-polarised): 13 s on 16 vCPUs (AMD EPYC).", "r²SCAN+SOC single point with density of states (6 atoms, 147 k-points, 1,176-point k-mesh for the density of states): 22 s on 16 vCPUs (AMD EPYC).", "Together these used 97 vCPU-minutes."]}}